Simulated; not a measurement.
{"material": "amorphous Zr₅₇Ir₂₆Ta₁₇", "nominal_atomic_percent": {"Ir": 26.0, "Ta": 17.0, "Zr": 57.0}, "how_its_cells_were_made": "The learned potential PET-MAD-S 1.6 cooled 6 melts of about 100 atoms (starting temperature 2500 to 2800 K) at 20 to 22 K/ps, with its pressure corrected to DFT's, to 45% of their starting temperature, and then to 300 K in a few ps. VASP, in r²SCAN at one k-point, without spin, then relaxed each glass's atoms and volume at 0 K. So fast a quench leaves more disorder than a real glass has, and the composition may really crystallise or unmix.", "cell": "Number 2 of 6. One cell's values scatter about the glass's.", "atoms_in_the_cell": {"Ir": 27, "Ta": 17, "Zr": 58}, "structure": {"method": "A learned potential's quench, relaxed in r²SCAN by VASP.", "cubic_cell_side_angstrom": 12.713, "positions_angstrom": {"Ir": [[9.98, 9.23, 7.24], [11.79, 0.86, 2.24], [4.64, 1.33, 4.14], [5.26, 3.12, 1.63], [2.79, 7.73, 5.48], [0.96, 1.94, 10.19], [9.59, 12.34, 6.81], [5.49, 10.94, 7.33], [11.99, 9.24, 1.15], [8.54, 6.03, 2.65], [9.08, 11.34, 11.74], [0.27, 6.23, 1.44], [1.65, 0.15, 1.23], [7.28, 1.34, 1.93], [8.76, 7.15, 11.1], [11.26, 0.48, 10.84], [1.42, 11.78, 5.54], [7.89, 10.1, 3.49], [6.12, 2.17, 9.21], [4.92, 11.13, 11.97], [1.69, 3.28, 5.13], [3.98, 7.18, 3.19], [2.34, 10.19, 10.66], [10.83, 3.44, 0.67], [11.15, 5.09, 3.39], [6.47, 8.18, 7.4], [3.24, 5.39, 11.08]], "Ta": [[10.94, 3.29, 10.8], [3.84, 12.4, 6.0], [0.44, 8.84, 5.34], [5.39, 4.64, 12.22], [5.95, 5.73, 2.52], [9.35, 2.17, 6.01], [12.71, 1.66, 12.61], [9.05, 4.86, 5.19], [7.05, 6.7, 0.21], [0.38, 3.95, 8.76], [7.88, 10.44, 6.32], [2.59, 7.61, 9.81], [6.79, 9.31, 11.92], [1.64, 8.21, 2.52], [4.08, 7.42, 7.63], [12.14, 11.13, 6.93], [7.39, 3.59, 7.24]], "Zr": [[11.1, 6.36, 9.85], [2.79, 4.9, 6.97], [7.21, 11.63, 0.95], [5.93, 1.62, 11.83], [4.24, 0.06, 8.91], [4.56, 2.67, 6.62], [12.43, 9.09, 8.95], [6.95, 11.89, 10.18], [4.16, 8.0, 12.32], [2.02, 1.09, 3.74], [6.89, 0.57, 6.83], [11.24, 7.71, 3.25], [0.98, 5.96, 4.39], [10.3, 11.38, 1.61], [5.37, 4.85, 8.78], [4.44, 0.19, 1.58], [6.87, 2.88, 4.26], [8.07, 4.48, 10.55], [0.84, 6.77, 7.62], [4.85, 9.66, 9.61], [0.27, 11.02, 3.06], [11.49, 1.47, 8.12], [2.43, 9.91, 7.45], [8.76, 0.06, 3.98], [11.74, 0.69, 4.89], [1.61, 1.46, 7.16], [2.93, 2.69, 0.36], [12.63, 11.21, 12.17], [5.22, 8.99, 5.21], [8.79, 8.64, 1.52], [5.77, 5.69, 5.67], [10.97, 6.91, 6.29], [0.8, 7.89, 12.02], [0.83, 11.99, 9.25], [9.92, 2.72, 3.12], [2.81, 0.11, 11.55], [0.47, 3.55, 2.31], [8.76, 1.53, 9.44], [10.35, 11.33, 9.27], [2.88, 5.68, 1.18], [9.31, 1.24, 0.01], [5.91, 6.96, 10.19], [0.69, 4.65, 11.75], [11.94, 3.76, 5.74], [10.16, 4.2, 8.08], [3.37, 2.98, 9.84], [10.48, 6.03, 0.41], [2.6, 10.36, 0.74], [3.75, 4.01, 3.69], [8.22, 9.12, 9.28], [3.07, 10.45, 3.8], [10.42, 10.11, 4.75], [10.45, 9.07, 11.59], [8.12, 7.69, 4.7], [7.92, 3.87, 1.0], [6.0, 11.76, 4.07], [5.53, 9.18, 2.04], [8.29, 6.4, 7.83]]}}, "density": {"method": "The volume that VASP's r²SCAN gave after the learned potential's quench.", "known_error": "Against 31 measured amorphous metals it was 3% high on average, and its root-mean-square error in a change was 9%.", "g_per_cm3": 11.0}, "resistivity": {"method": "Calculated by the Kubo–Greenwood formula, in r²SCAN without spin, by our plane-wave PAW DFT code, at 500 eV on a shifted 3×3×3 mesh. The formula's delta function is broadened to a half-width of 0.1 eV at 1/e of its height. The conductivity is averaged over the axes. The structure is VASP's relaxed one, with no thermal motion, so the temperature enters only by the Fermi function. Spin–orbit coupling, localisation beyond the cell, and a real sample's impurities, voids and surfaces are left out.", "known_error": "It narrowly missed our bar on 93 measured amorphous metals with under 40% of Mn, Fe and Co. It was about 10% low on average, and the root-mean-square error of the logarithm was 26% (32% among films), against 53% for one constant. By a split made afterwards, the 71 that are based on transition metals give 21% against 28%, with 83% of clearly different pairs in the right order, where our bar is 85%. All ten that measure over 300 µΩ cm came out at 0.4 to 0.7 of that. Only one of the 93 held nitrogen, and none was a boride or phosphide of an early transition metal.", "at_300_k_microohm_cm": 168.0, "at_other_broadenings_microohm_cm": {"0.05 eV": 172.0, "0.2 eV": 167.0, "0.4 eV": 160.0}, "notes_on_the_results": {"cautions": ["Among the checked alloys that were calculated at 100 to 200 µΩ cm, one constant did as well as this method (22%), so a small difference from another such alloy may not be real."]}}, "density_of_states": {"method": "Our sums over the same levels, in r²SCAN without spin, by our plane-wave PAW DFT code, each broadened by exp(−x²/s²) with s = 0.15 eV, and counting both spins.", "known_error": "It wasn't checked against measurements. A measured Sommerfeld coefficient is larger than the bare one, by the electrons' coupling to vibrations and spins.", "at_the_fermi_level_per_ev_and_atom": 0.89}, "run_times": ["r²SCAN ground state and Kubo–Greenwood sums in our DFT code (102 atoms): 451 s on 16 vCPUs (AMD EPYC)."]}